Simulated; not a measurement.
{"formula": "SrRhTeO6", "space_group": "P312", "property": "surface energy and band edges", "of": {"face": "(1 0 -1 0)", "terminations": ["SrO2, with Rh at 1.51 Å beneath it as cut", "Te, with 2 O at 0.16 Å beneath it as cut"]}, "method": {"name": "r²SCAN on a slab, with HSE06 for the band edges that are marked so", "program": "dft", "known_error": "We haven't tested such a face's values against measurement."}, "notes": ["The slab was started in the crystal's magnetic order, and no other was tried at the face.", "The surface stress is rough: in our test on one face of a metal, it went from 0.8 to 1.9 N/m with the mesh and the thickness.", "The moments are sizes, for each element's outermost atoms, however deep those lie. Each is within a sphere whose radius is about 0.4 of its atom's shortest bond, so a change in that bond at the face changes the value by that alone.", "The cut breaks 7.1 Sr–O (2.51 to 2.52 Å) and 7.1 Te–O (1.93 to 1.97 Å) bonds per nm², for the two new faces together.", "The slab's two sides differ, so its energy and stress are their means, and any pair of numbers is in the order of the terminations.", "The slab's atoms weren't shaken in DFT, so any distortion that orders the orbitals at the face may have been missed. In our tests with a U on six faces whose ions have a choice of orbitals, shaking lowered two surface energies, by 12 and 23%.", "The slab is bare and stoichiometric. A learned potential (PET-OMat) chose its cut and starting positions, from which r²SCAN relaxed it, with its middle held. A reconstruction may have been missed.", "The values leave out spin–orbit coupling.", "The remaining notes are on the crystal's structure and ground state.", "The magnetic orders were compared without spin–orbit coupling, which is strong on Rh, and can change which is lowest.", "r²SCAN can choose the wrong magnetic order, or give one to a crystal that really has none."], "caution": "Some of these results are doubtful; see the notes after them.", "values": {"mean_surface_energy_J_per_m2": 1.25, "ionisation_energy_eV": null, "electron_affinity_eV": null, "mean_tensile_surface_stress_averaged_over_directions_N_per_m": 0.0, "outer_atoms_move_out_from_slab_middle_A": [{"O": {"least": -0.39, "greatest": -0.04}, "Sr": -0.37}, {"Te": -0.01}], "moment_within_spheres_of_topmost_atoms_μB": [{"Rh": 0.81}, {"Rh": 0.66}], "their_moment_within_spheres_in_the_crystal_μB": [{"Rh": 0.51}, {"Rh": 0.51}]}, "structure": {"cell": {"a": 5.209, "c": 5.4}, "sites": [["Sr", "1a", 0, 0, 0], ["Rh", "1d", "1/3", "2/3", 0.5], ["Te", "1f", "2/3", "1/3", 0.5], ["O", "6l", 0.3778, 0.0073, 0.7012]], "relaxed_in": "r²SCAN", "starting_structure": "a calculated one, made by putting other elements into a structure from the Materials Project or the Crystallography Open Database and relaxing it with the learned potential PET-OMat", "slab": {"atoms": 45, "thickness_A": 22.7, "surface_cell": {"a": 5.18, "b": 5.4, "gamma": 90.5}}}, "ground_state": {"method": "r²SCAN", "program": "dft", "energy_above_hull_meV_per_atom": 9, "magnetic_order": "ferromagnetic", "kind_of_order_is_decided_in_this_method": false}, "notes_on_the_results": {"notes": ["Once relaxed, the slab seems to have an electric field inside, which tilts its levels from one face to the other. So its levels are unreliable, and aren't given as values.", "The slab has no gap. That may be because its faces have states of their own or charge passes between them, but also because its d or f electrons have filled other orbitals than in the crystal, so all its values are doubtful.", "Another cut of this face gives 1.23 J/m², as the mean of its two sides.", "The remaining notes are on the crystal's structure and ground state.", "The magnetic order is undecided, since the lowest states are too close to rank with confidence.", "A distortion to a lower symmetry strains the crystal by up to 1.4% and shifts atoms by up to 0.05 Å, which is averaged out in the structure that is given.", "Without a U, the gap in r²SCAN of a compound with moments on an open d shell can be several times too narrow."]}, "run_times": {"this_property": ["The learned potential PET-OMat, first guess at the structure, which DFT may not use (9 atoms): 10 s on 4 vCPUs (AMD EPYC).", "The learned potential PET-OMat, screening and relaxations of candidate slabs, 3 runs (at most 96 atoms): from 91 s (1 face) to 7.7 min (13 faces) on 16 vCPUs (AMD EPYC), summing to 11 min.", "r²SCAN single point, 24 runs (spin-polarised): from 18 s (9 atoms, 288 k-points) to 16 min (90 atoms, 55 k-points, cell with vacuum) on 16 vCPUs, summing to 89 min.", "r²SCAN single point (9 atoms, 240 k-points, spin-polarised): 49 s on 4 vCPUs (AMD EPYC).", "r²SCAN relaxation in a fixed cell, 11 runs (spin-polarised, cell with vacuum): from 54 s (27 atoms, 15 k-points, 7 steps) to 13 min (90 atoms, 28 k-points, 8 steps) on 16 vCPUs, summing to 40 min.", "HSE06 single point with band energies (9 atoms, 63 k-points, bands at 6 k-points, spin-polarised): 48 s on 16 vCPUs (Intel Xeon).", "r²SCAN single point with band energies, 2 runs (9 atoms, bands at 1 k-point, spin-polarised): 10 s (63 k-points) and 20 s (180 k-points) on 4 vCPUs (AMD EPYC).", "r²SCAN single point with band energies (54 atoms, 24 k-points, bands at 22 k-points, spin-polarised, cell with vacuum): 2.8 min on 16 vCPUs (Intel Xeon).", "HSE06 single point, 4 runs (spin-polarised, cell with vacuum): from 3.0 min (27 atoms, 12 k-points) to 7.3 min (54 atoms, 8 k-points) on 16 vCPUs, summing to 18 min.", "Together these used 43 vCPU-hours.", "These runs were for 4 cuts of its faces together."]}}